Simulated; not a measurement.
{"formula": "CsLu7Se11", "space_group": "Cmce", "property": "relaxed structure and ground state", "method": {"name": "vdW-DF3-opt2", "program": "VASP 6.6.1", "in_general": "The crystal is relaxed with density functional theory in VASP, a plane-wave PAW code, using vdW-DF3-opt2, a nonlocal van der Waals functional, with spin. DFT starts from a learned potential's guess (PET-MAD or PET-OMat) where that lies near the starting structure, and from the starting structure too where the guess goes far. A few collinear magnetic orders are tried wherever a moment survives, and the relaxation keeps the starting symmetry unless such an order lowers it. All this is at 0 K, for perfectly ordered crystals, without zero-point energy, spin–orbit coupling or a Hubbard U. VASP gives the energies, forces and stresses, and our own optimiser moves the atoms and the cell, with the stress corrected for the finite cutoff."}, "values": {"volume_Å3_per_atom": 27.95, "density_g_per_cm3": 6.96, "formation_energy_eV_per_atom": -1.813, "band_gap_eV": 1.32, "least_direct_gap_eV": 1.43, "magnetic_order": "none"}, "structure": {"cell": {"a": 15.805, "b": 13.818, "c": 19.45}, "sites": [["Cs", "8f", 0, 0.0859, 0.0946], ["Lu", "8c", 0.25, 0.25, 0], ["Lu", "8d", 0.3746, 0, 0], ["Lu", "8f", 0, 0.094, 0.6751], ["Lu", "16g", 0.1265, 0.1742, 0.3289], ["Lu", "16g", 0.2461, 0.082, 0.8405], ["Se", "8e", 0.25, 0.2591, 0.25], ["Se", "8f", 0, 0.0769, 0.4115], ["Se", "8f", 0, 0.2376, 0.2456], ["Se", "16g", 0.1237, 0.1647, 0.5819], ["Se", "16g", 0.1251, 0.1696, 0.9178], ["Se", "16g", 0.1284, 0.0009, 0.7473], ["Se", "16g", 0.2481, 0.0857, 0.4171]], "relaxed_in": "vdW-DF3-opt2", "starting_structure": "a measured one from the Crystallography Open Database", "before_relaxation": {"space_group": "Cmce", "cell": {"a": 15.849, "b": 13.858, "c": 19.509}, "sites": [["Cs", "8f", 0, 0.0869, 0.0931], ["Lu", "8c", 0.25, 0.25, 0], ["Lu", "8d", 0.3752, 0, 0], ["Lu", "8f", 0, 0.0953, 0.6754], ["Lu", "16g", 0.1266, 0.1742, 0.3281], ["Lu", "16g", 0.2456, 0.0816, 0.8405], ["Se", "8e", 0.25, 0.2606, 0.25], ["Se", "8f", 0, 0.0756, 0.4104], ["Se", "8f", 0, 0.237, 0.2459], ["Se", "16g", 0.1244, 0.1634, 0.5818], ["Se", "16g", 0.1264, 0.1703, 0.9175], ["Se", "16g", 0.1288, 0.0015, 0.7468], ["Se", "16g", 0.2468, 0.0861, 0.417]]}}, "measured": ["Measured at an unlisted temperature: a = 15.849 Å, b = 13.858 Å and c = 19.509 Å (Lin et al., Inorganic Chemistry, 2012; COD 4328907). The relaxed volume is 0.9% smaller. In the measured cell, the relaxed fractional coordinates put every atom within 0.04 Å of its measured place."], "notes_on_the_results": {"notes": ["Relaxed CsLu₇Se₁₁: space group Cmce, 76 atoms in the primitive cell, 27.95 Å³ per atom, 6.96 g/cm³", "Neighbours: Cs has 11 Se at 3.61 to 4.13 Å. Lu1, Lu2, Lu3 and Lu4 have 6 Se at 2.70 to 2.90 Å [LuSe₆ octahedron, angles 84 to 98°]. Lu5 has 6 Se at 2.72 to 2.85 Å and 1 Lu at 3.52 Å [LuSe₆ octahedron, angles 85 to 96°]. Se1 has 4 Lu (2 at 2.75 and 2 at 2.81 Å). Se2 has 5 Lu (2 at 2.83 and 3 at 2.90 Å). Se3 has 3 Lu (1 at 2.70 and 2 at 2.72 Å) and 1 Cs at 3.61 Å. Se4 and Se6 have 4 Lu at 2.78 to 2.85 Å and 1 Cs at 3.87 to 3.97 Å. Se5 has 3 Lu (1 at 2.72 and 2 at 2.77 Å) and 2 Cs at 4.05 and 4.13 Å. Se7 has 4 Lu at 2.76 to 2.85 Å and 1 Cs at 3.99 Å.", "Formation energy: −1.813 eV per atom, from bcc Cs (space group Im-3m), hcp Lu (space group P6_3/mmc) and trigonal Se (space group P3_121).", "Magnetism: no moments survive from a start with parallel spins.", "Band gap (vdW-DF3-opt2): 1.32 eV, indirect, from Γ to the zone-boundary point k = (1, 0, 0). The least direct gap is 1.43 eV, at Γ. Here k is in the reciprocal axes of the conventional cell."]}, "run_times": {"this_calculation": ["The learned potential PET-MAD, first guess at the structure, which DFT may not use (76 atoms): 16 s on 4 vCPUs (AMD EPYC).", "VASP, vdW-DF3-opt2 single point, 2 runs (76 atoms): 37 min (4 k-points, spin-polarised, light settings) and 48 min (16 k-points) on 32 vCPUs.", "The learned potential PET-OMat, finite-difference Hessian to precondition DFT's relaxation (76 atoms): 17 s on 4 vCPUs (Intel Xeon).", "VASP, vdW-DF3-opt2 relaxation (76 atoms, 4 k-points, 11 steps): 4.1 h on 32 vCPUs (AMD EPYC).", "VASP, vdW-DF3-opt2 single point with band energies (76 atoms, 8 k-points, bands at 20 k-points): 98 min on 32 vCPUs (AMD EPYC).", "Together these used 228 vCPU-hours."]}}